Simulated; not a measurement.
{"formula": "K4SiO4", "space_group": "P2_1/c", "property": "Seebeck coefficient against doping and temperature", "of": {"carriers": "holes"}, "method": {"name": "Boltzmann equation at a constant relaxation time, on r²SCAN's bands with spin–orbit coupling", "program": "The DFT code and BoltzTraP2 26.3.1", "known_error": "In our only tests with gaps over 1 eV in r²SCAN, on three oxides and TiCoSb, whose gaps reach 2.2 eV, it fell short of all 14 measured coefficients, typically by a third. Our checks add no k-points between the lines that a note describes, so a value can occasionally be off by several times what they show, above all where many bands cross near an edge, as in a supercell."}, "notes": ["Each mass is that of one parabolic band with as many holes and the same conductivity or Seebeck coefficient.", "The values without an axis are for grains of all orientations side by side. In so low a symmetry the axes are the conductivity's principal ones, which are found anew at each doping and temperature.", "While one sign of carrier conducts, the coefficient depends on how the relaxation time changes with energy, and not on its length. The second set of values has scattering in proportion to the density of states, which in doped crystals missed measurements by more, nearly always falling short, and sometimes had the wrong sign.", "Doping only moves the Fermi level in the static crystal's bands, which is crude at 10²¹ per cm³. Phonon drag and polarons are left out, and whether the crystal can be so doped or so heated isn't calculated.", "The remaining notes are on the crystal's structure and ground state.", "The gap in r²SCAN is typically 20 to 30% too narrow, by our tests."], "caution": "Some of these results are doubtful; see the notes after them.", "structure": {"cell": {"a": 10.34, "b": 6.404, "c": 10.288, "beta": 112.56}, "sites": [["K", "4e", 0.065, 0.0894, 0.2008], ["K", "4e", 0.1582, 0.6112, 0.0801], ["K", "4e", 0.3699, 0.6701, 0.8894], ["K", "4e", 0.4251, 0.1885, 0.7947], ["Si", "4e", 0.2406, 0.131, 0.9885], ["O", "4e", 0.0887, 0.2325, 0.9709], ["O", "4e", 0.219, 0.4995, 0.3434], ["O", "4e", 0.3028, 0.5244, 0.6281], ["O", "4e", 0.3538, 0.1755, 0.5104]], "relaxed_in": "r²SCAN", "starting_structure": "a measured one from the Crystallography Open Database"}, "values": {"net_doping_per_cm3": [1e+18, 1e+19, 1e+20, 1e+21], "seebeck_coefficient_microvolt_per_K": {"300 K": [778, 579, 380, 180], "600 K": [828, 629, 431, 231], "900 K": [856, 657, 459, 259]}, "seebeck_coefficient_with_scattering_by_density_of_states_microvolt_per_K": {"300 K": [766, 568, 368, 164], "600 K": [812, 614, 415, 215], "900 K": [844, 645, 447, 247]}, "seebeck_coefficient_by_axis_microvolt_per_K": {"best conducting": {"300 K": [771, 572, 373, 171], "600 K": [815, 617, 418, 218], "900 K": [841, 642, 444, 244]}, "second": {"300 K": [803, 605, 408, 222], "600 K": [870, 671, 473, 274], "900 K": [900, 701, 503, 305]}, "third": {"300 K": [814, 615, 416, 212], "600 K": [861, 663, 464, 266], "900 K": [null, null, null, null]}}, "conductivity_over_relaxation_time_1e18_per_ohm_m_s": {"300 K": [0.0014, 0.014, 0.14, 1.2], "600 K": [0.0007, 0.007, 0.07, 0.65], "900 K": [0.00045, 0.0045, 0.045, 0.42]}, "conductivity_over_relaxation_time_by_axis_1e18_per_ohm_m_s": {"best conducting": {"300 K": [0.0034, 0.034, 0.33, 3.0], "600 K": [0.0016, 0.016, 0.16, 1.4], "900 K": [0.00096, 0.0096, 0.095, 0.89]}, "second": {"300 K": [0.00039, 0.0039, 0.039, 0.37], "600 K": [0.00027, 0.0027, 0.027, 0.26], "900 K": [0.00021, 0.0021, 0.021, 0.21]}, "third": {"300 K": [0.00037, 0.0037, 0.037, 0.34], "600 K": [0.00025, 0.0025, 0.024, 0.23], "900 K": [null, null, null, null]}}, "fermi_level_below_the_valence_band_top_eV": {"300 K": [-0.2, -0.14, -0.08, -0.01], "600 K": [-0.44, -0.32, -0.2, -0.08], "900 K": [-0.69, -0.52, -0.34, -0.15]}, "conductivity_mass_in_electron_masses": {"300 K": [20, 20, 21, 23], "600 K": [40, 40, 40, 44], "900 K": [63, 63, 63, 67]}, "seebeck_mass_in_electron_masses": {"300 K": [9.0, 9.0, 8.9, 8.0], "600 K": [6.6, 6.6, 6.6, 6.3], "900 K": [5.5, 5.5, 5.5, 5.3]}, "highest_power_factor_over_relaxation_time_1e10_W_per_m_K2_s": {"300 K": 4.0, "600 K": 3.5, "900 K": 2.8}, "doping_at_that_power_factor_per_cm3": {"300 K": 8e+20, "600 K": 1e+21, "900 K": 1e+21}, "seebeck_coefficient_at_that_power_factor_microvolt_per_K": {"300 K": 196, "600 K": 231, "900 K": 259}, "gap_of_these_bands_eV": 3.67}, "ground_state": {"method": "r²SCAN", "program": "dft", "energy_above_hull_meV_per_atom": 0, "magnetic_order": "none"}, "notes_on_the_results": {"notes": ["The holes are so heavy that they may hop rather than move in bands, which the calculation assumes.", "The bands have a gap of 3.67 eV, against a gap of 3.67 eV without spin–orbit coupling.", "Within 0.3 eV of their top, the valence bands have maxima at the zone-boundary point k = (0.5, 0.5, 0) (one valley, shared by 2 bands), at the zone-boundary point k = (0, 0.5, 0) (one valley, shared by 2 bands, 0.05 eV lower), at the zone-boundary point k = (0, 0.5, 0.5) (one valley, shared by 2 bands, 0.10 eV lower), at the zone-boundary point k = (0.5, 0.5, −0.5) (one valley, shared by 2 bands, 0.15 eV lower) and further off at other points. Here k is in the reciprocal axes of the conventional cell. Valleys with a barrier of under 15 meV between them count as one. Where two bands cross, the interpolation can make the crossing look like a valley.", "The sums count the calculated bands' states within 1.2 eV of the band edges, with BoltzTraP2's limit on the Fermi function's argument (fd._FD_XMAX) set to 60. For the second set, our script finds the mean squared velocity at each energy in bins of 0.005 meV, on up to eight randomly shifted k-meshes.", "BoltzTraP2 interpolated the bands from 237 k-points that symmetry leaves distinct, and misses further points near the edges by about 1 meV. The crystal's lattice planes lie up to 9.5 Å apart, so each k-point near a band edge was put on a line of 16 across the zone, at right angles to those planes. As a check, the sums were repeated with lines of half as many, and with a Fourier series that is smoother from one line to the next, each time with other random shifts. That changes the given tables of Seebeck coefficients and conductivities by 5% or less, with a coefficient's size taken as at least 86 μV/K and at most 500. Any that it changes by over 5%, or doesn't give, is null, as is an axis's coefficient wherever its conductivity is. So is any mass or power factor that rests on one, or itself changes by over 10%, or whose best doping isn't settled.", "The highest power factor is sought among the dopings of 10¹⁷ to 10²¹ per cm³ that give the coefficient the carriers' own sign, and leave the Fermi level within 0.5 eV of the gap. At 600 and 900 K it is still rising at one of those limits."]}, "run_times": {"this_property": ["r²SCAN+SOC single point with band energies, 3 runs (36 atoms, 18 k-points): from 22 s (bands at 5 k-points) to 2.8 min (bands at 70 k-points) on 16 vCPUs (Intel Xeon), summing to 4.0 min.", "r²SCAN+SOC single point with band energies, 2 runs (36 atoms, 18 k-points, bands at 91 k-points): 3.0 to 4.5 min each on 16 vCPUs (Intel Xeon).", "BoltzTraP2, band interpolation and Boltzmann transport, 3 runs (36 atoms, 24 bands): from 22 s to 26 s (both of those: 237 irreducible k-points) on 4 vCPUs (Intel Xeon), summing to 72 s.", "BoltzTraP2, band interpolation and search for valleys (36 atoms, 24 bands, 61 irreducible k-points): 2 s on 4 vCPUs (Intel Xeon).", "Together these used 3.1 vCPU-hours."]}}